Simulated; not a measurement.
{"formula": "La2AgCuO2Te2", "space_group": "P-4m2", "property": "Pockels effect", "method": {"name": "r²SCAN perturbation theory for χ⁽²⁾, the Raman tensors, the Born charges and the vibrations at Γ, in a clamped cell at 0 K and at low optical frequency", "program": "The DFT code, with our own scripts for combining those by Veithen, Gonze and Ghosez's formula", "known_error": "In our tests on ten bulk crystals with gaps over 1.5 eV in r²SCAN, a main entry was typically 16% from the measured one and 0.6 to 1.3 times it, but three or four times off against films of AlN and GaN, and other entries were rougher."}, "notes": ["r is in Voigt's notation, with x, y and z along a, b and c. Symmetry gives the entries that aren't listed, and all change sign in the inverted crystal.", "Each largest value is over all polarisations of the light and directions of the field. The field's sense, which isn't given, is the one that makes r positive, and its parts' signs follow that.", "A field E changes the refractive index n by −n³rE/2.", "Copper's filled 3d levels lie too high in r²SCAN, which often makes the gap far too narrow, so the electrons' response may be several times too large.", "The values leave out spin–orbit coupling.", "The remaining notes are on the crystal's structure and ground state.", "r²SCAN puts Cu's and Ag's filled d levels too high, so such a compound's gap is typically 0.6 to 1.1 eV too narrow, and can close.", "With spin–orbit coupling a gap in r²SCAN is usually too narrow, so it needn't be nearer the real one than the gap without."], "structure": {"cell": {"a": 4.21, "c": 9.703}, "sites": [["Ag", "1a", 0, 0, 0], ["La", "2g", 0, 0.5, 0.3793], ["Cu", "1b", 0.5, 0.5, 0], ["O", "1c", 0.5, 0.5, 0.5], ["O", "1d", 0, 0, 0.5], ["Te", "2g", 0, 0.5, 0.8127]], "relaxed_in": "r²SCAN", "starting_structure": "a calculated one from the Open Quantum Materials Database"}, "values": {"largest_r_pm_per_V": 1.58, "largest_n3r_pm_per_V": 35.1, "largest_n3r_over_the_permittivity_along_the_field_pm_per_V": 1.84, "of_the_largest_r": {"light_polarised": "along a", "field": "along c", "electrons_part_pm_per_V": 0.03, "ions_part_pm_per_V": 1.55, "clamped_permittivity_along_the_field": 19.1, "vibrations_that_give_most": [{"frequency_cm-1": 66, "part_pm_per_V": 1.7, "kinetic_energy": "81% on Cu and 15% on Ag"}, {"frequency_cm-1": 135, "part_pm_per_V": -0.23, "kinetic_energy": "53% on Ag and 42% on Te"}]}, "r_pm_per_V": {"r13": 1.58, "r51": -1.01}, "electrons_parts_pm_per_V": {"r13": 0.03, "r51": 0.04}, "ions_parts_pm_per_V": {"r13": 1.55, "r51": -1.05}, "refractive_indices_for_light_polarised": {"across c": 2.811, "along c": 2.691}}, "ground_state": {"method": "r²SCAN", "program": "dft", "energy_above_hull_meV_per_atom": 29, "magnetic_order": "none"}, "notes_on_the_results": {"notes": ["The electrons' response keeps r²SCAN's own gap, which is about 1.9 eV on its k-mesh, though a mesh can miss the band edges. The cell is clamped, as above its acoustic resonances, so the part that a piezoelectric strain adds is left out.", "The product n³r is largest for about the same light and field as r.", "The ratio of n³r to the clamped permittivity along the field is largest for about the same light and field as r."]}, "run_times": {"this_property": ["r²SCAN DFPT Raman tensors and χ⁽²⁾ with their ground state (8 atoms, 108 k-points, 500-point k-mesh for the density and further k-points of its own for the field's response): 5.3 min on 16 vCPUs (Intel Xeon).", "r²SCAN DFPT Γ-point phonons, permittivity and Born charges with their ground state (8 atoms, 100 k-points, further k-points of its own for the field's response): 43 s on 16 vCPUs (AMD EPYC).", "Together these used 96 vCPU-minutes."]}}